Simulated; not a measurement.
{"film": "hydrogenated amorphous silicon nitride (SiN:H) with 20% H", "gas": "Ne", "method": "Plane-wave PAW DFT in VASP 6.6.1, at Γ, in fixed periodic cells with one neutral molecule or atom of the gas. The learned potential PET-MAD-S 1.6, with D3, proposed the sites and paths, and chose the optimiser's steps. Any structure here was then relaxed on r²SCAN+rVV10's own forces, with a cutoff of 400 eV and VASP's standard PAW datasets for most non-metals. Those settings also gave the vibrations, and leave multiple bonds such as N₂'s about 1% too long. Energies are single points at those structures, with more accurate datasets and a cutoff of 600 eV, in r²SCAN+rVV10, rev-vdW-DF2, PBE0-D3(BJ) and r²SCAN. The last lacks long-range dispersion, and any of them may prefer another site or path than the first's. Spin is assumed to be absent. Energies have no zero-point or thermal term, unless they say so.", "cells": "The film is modelled by 5 periodic cells, with no surface, which were chosen from 12 for a low energy and a wide gap. Each was built from chosen groups, with no dangling bond, by Wooten, Winer and Weaire's bond switching on our own rough springs, at a chosen 2.5 g/cm³, so its chemistry is assumed, and a deposited film has more defects. The learned potential PET-MAD-S 1.6 then relaxed each, with or without a brief anneal, and kept whichever of 40 or more local disturbances lowered it, and r²SCAN+rVV10 relaxed it to zero stress. Relaxing them left one twofold N, in the fourth. This case tried 5 of them, with their atoms relaxed again in VASP.", "check_against_measurements": "This case has no verdict of its own. r²SCAN+rVV10's medians, with zero-point energy, were compared with measurements by marks that were set beforehand. Plain, melt-quenched amorphous SiO₂ passes, against silica glass. For He, Ne, H₂, O₂, Ar and N₂ the barriers to diffusion are off by 0.11 eV (14%) on average, and the permeabilities, at 200 to 1,000 °C, by a factor of 5. With Kr too, the permeabilities' activation energies are off by 0.16 eV (19%). Ar's barriers are too high, and O₂'s and N₂'s too low. SiO₂ of ordinary density that was built by bond switching is too open: its permeabilities are about 30 times too high, and their activation energies just miss their mark of 25%. A looser set of four barriers to diffusion, whose real films may differ from these cells, is off by 44%, and misses its mark of 35%. He's in amorphous ZrSiO₄ is within 1%, and water's is too low by under 10% in SiO₂ and by about a quarter in porous SiCOH, but H₂'s in hydrogenated carbon is six times too high. Against membranes that probably have pores or defects, with no mark, the activation energies of He and H₂ in SiC:H are six to eight times too high, and in the most methylated SiCOH, He's is about 20% too high and CO₂'s a third of the measured one. So a deposited film may pass a gas far more easily than these cells do.", "known_errors": "These are of the barrier to permeation in r²SCAN+rVV10, with percentages of the values' mean size. A case's cells scatter by 0.42 eV (37%) on average, as a standard deviation, so a median of five is itself rough. In cells of 22 films, nearly all of light elements, eight k-points or single points in a second code (our DFT code) each moved it by under 0.01 eV (under 1%) on average. Relaxing at the final settings moved it by 0.02 eV (1%), mostly through one cell that fell by a fifth. In the learned potential, eight copies of the cell with one molecule lowered it by 0.04 eV (3%) on average, and by up to 0.12 eV, in the 20 that converged. A harder search from another seed gave the same value, to 0.03 eV, in 24 of 28 cells, a lower one in two, a higher one in one, and no path in one. ", "film_alone": {"atoms_in_a_cell": {"Si": 44, "N": 62, "H": 26}, "density_g_per_cm3": 2.52, "median_gap_at_Γ_eV": {"r²SCAN+rVV10": 4.0, "rev-vdW-DF2": 3.49, "PBE0-D3(BJ)": 5.73, "r²SCAN": 4.16}}, "definitions": "A cell's path is the lowest that was found on which the gas can go on without end, in any one direction, through the periodic film. A window is a narrow place between two voids, and a top is a maximum of the energy along a path. The barrier to permeation is the highest top's energy minus the free gas's, and is negative where the whole path lies below that. The barrier to diffusion is that top's energy minus the cell's lowest site's, for a gas that has come to equilibrium among the sites. The gas has to stay whole, with no new covalent bond, though it may bind to a metal's ion, and H₂O, NH₃, HF and H₂ to any cation. Nothing here includes pinholes, cracks, grain boundaries, pores wider than a cell or transport after a reaction, any of which can carry far more in a real film. The potential searched the windows, dropping any hop in which the gas reacts, and it alone shows that a path joins up. DFT converged those of its tops that could be the highest, and their rivals, and then relaxed to both sides of the highest. A ring is a loop of the film's bonds at that top. The gas is followed in straight lines from the top to the minima on both sides, and may cross the smallest ring well before or after the top, which counts only if that ring is still whole. A larger ring is also named if one was found around the gas at the top. A top's lowest vibration is taken for the one along the path, and is left out. The gas's vibrations are harmonic, with the film held. One whose force constant is negative or under 0.05 eV/Å² is listed as soft, and is raised to that wherever it's used. The film's strain energy is that of its atoms as they stand, with the gas taken away, minus the relaxed film's. Two of the film's atoms count as bonded up to 0.33 Å beyond their covalent radii's sum, but not a metal to a metal, Si or Ge, nor two cations that only share an edge. A bond is listed as broken or made only if their distance also changes by more than 0.5 Å.", "cells_with_a_value": 5, "doubts": ["Some of these results are doubtful; see the notes after them."], "median_barrier_to_permeation_eV": {"r²SCAN+rVV10": 1.14, "rev-vdW-DF2": 1.28, "PBE0-D3(BJ)": 1.24, "r²SCAN": 1.27}, "methods_with_dispersion_agree_on_that": {"on_the_sign": true, "spread_eV": 0.14, "as_a_percent_of_r²SCAN+rVV10's": 12}, "median_barrier_to_diffusion_eV": {"r²SCAN+rVV10": 1.13, "rev-vdW-DF2": 1.16, "PBE0-D3(BJ)": 1.15, "r²SCAN": 1.15}, "r²SCAN+rVV10's_medians_with_the_gas's_zero-point_energy_eV": {"permeation": 1.18, "diffusion": 1.15}, "rough_permeability": {"about": "By transition-state theory at each cell's highest top alone: (kT/h) × (q_top/q_gas) × exp(−E/kT) × L²/(3V) ÷ RT. E is the barrier to permeation with no zero-point energy, L the path's repeat and V the cell's volume. q_top is the partition function of the gas's vibrations there, less the lowest, and q_gas the free ideal gas's in a unit volume, both from the bottoms of their wells. Every method takes r²SCAN+rVV10's vibrations. For a dilute gas, the flux through a film is this times the difference in pressure, divided by the thickness. It leaves out other paths and tops, tunnelling, the film's own motion and any change in the film on heating. It's therefore uncertain by a power of ten at best, and by many where the barrier is high, the film is cold or the cells differ.", "median_log10_of_mol_per_m_s_Pa": {"25 °C": {"r²SCAN+rVV10": -33.7, "rev-vdW-DF2": -36.1, "PBE0-D3(BJ)": -35.4, "r²SCAN": -35.9}, "200 °C": {"r²SCAN+rVV10": -26.4, "rev-vdW-DF2": -27.9, "PBE0-D3(BJ)": -27.5, "r²SCAN": -27.8}, "400 °C": {"r²SCAN+rVV10": -22.7, "rev-vdW-DF2": -23.8, "PBE0-D3(BJ)": -23.5, "r²SCAN": -23.7}}, "r²SCAN+rVV10's_in_each_cell": {"25 °C": [-28.7, -43.4, -33.7, -45.7, -22.3], "200 °C": [-23.2, -32.5, -26.4, -33.9, -19.2], "400 °C": [-20.5, -26.9, -22.7, -27.9, -17.6]}}, "by_cell": {"cell 1": {"search": "The potential tried 71 windows and relaxed 9 hops among 21 sites, in 5,915 force calls. The path repeats after 11.0 Å. DFT was run at 1 of its 6 tops, and at 0 of rival paths.", "highest_top": {"energy_above_the_free_gas_eV": {"r²SCAN+rVV10": 0.85, "rev-vdW-DF2": 1.04, "PBE0-D3(BJ)": 0.95, "r²SCAN": 0.97}, "r²SCAN+rVV10": {"it_is": "a converged saddle", "zero-point_energy_above_the_free_gas's_eV": 0.03, "gas's_wavenumbers_per_cm": [190, 350], "nearest_contacts_Å": "Ne···H 1.96, Ne···H 2.05, Ne···H 2.26, Ne···H 2.26, Ne···H 2.30, Ne···N 2.38", "gas's_Bader_charge": -0.05, "from_its_centre_to_the_untouched_film's_nearest_atom_Å": 1.43, "film's_largest_move_Å": "H 0.72", "film's_strain_energy_eV": 0.25, "film's_bonds_changed": "none", "film's_atoms_within_4_Å_of_that_centre": "H 0.80 0.47 -1.73; H -1.06 0.80 1.56; H -0.74 -1.39 1.62; H -1.35 0.79 -1.64; H 1.76 0.57 1.38; N 1.45 -0.29 -1.86; N 1.26 0.43 2.26; Si 0.25 -0.91 2.60; N -2.70 -0.83 0.03; Si -2.45 0.41 1.37; Si 2.65 -0.89 -0.82; Si -2.57 -0.04 -1.52; N 2.13 -2.30 0.02; N 3.31 0.33 0.16; H -2.04 2.75 -1.22; H -0.40 3.60 1.02; N -3.19 1.87 0.78; Si 1.44 -1.11 -3.33; N 1.33 -2.24 2.82; H 2.67 2.70 -0.75"}}, "barrier_to_diffusion_eV": {"r²SCAN+rVV10": 0.92, "rev-vdW-DF2": 1.01, "PBE0-D3(BJ)": 0.92, "r²SCAN": 0.92}, "the_step_across_that_top_in_r²SCAN+rVV10": {"gas's_move_Å": 4.5, "film's_largest_move_Å": 0.2, "smallest_ring_found_that_the_gas_passes_through": "Si₈N₈", "larger_ring_found_around_the_gas_at_the_top": "Si₉N₉", "top_above_the_minima_on_its_two_sides,_at_the_relaxations'_settings_eV": [0.73, 0.92]}}, "cell 2": {"search": "The potential tried 71 windows and relaxed 9 hops among 26 sites, in 7,693 force calls. The path repeats after 15.5 Å. DFT was run at 1 of its 5 tops, and at 0 of rival paths.", "highest_top": {"energy_above_the_free_gas_eV": {"r²SCAN+rVV10": 1.72, "rev-vdW-DF2": 1.84, "PBE0-D3(BJ)": 1.89, "r²SCAN": 1.86}, "r²SCAN+rVV10": {"it_is": "a converged saddle", "zero-point_energy_above_the_free_gas's_eV": 0.04, "gas's_wavenumbers_per_cm": [280, 400], "nearest_contacts_Å": "Ne···H 1.96, Ne···H 2.13, Ne···N 2.28, Ne···H 2.29, Ne···N 2.35, Ne···N 2.45", "gas's_Bader_charge": -0.06, "from_its_centre_to_the_untouched_film's_nearest_atom_Å": 1.66, "film's_largest_move_Å": "H 0.64", "film's_strain_energy_eV": 0.67, "film's_bonds_changed": "none", "film's_atoms_within_4_Å_of_that_centre": "H -1.17 0.12 -1.57; H 1.02 -1.20 -1.43; N 0.41 -1.94 -1.11; H 1.35 0.83 1.64; N 0.48 0.70 2.19; N -1.16 2.16 -0.13; N -0.69 0.62 -2.32; Si -0.42 2.05 1.50; Si 0.92 -2.53 0.45; N 0.04 -2.20 1.94; N 2.44 1.64 0.25; Si -0.53 2.25 -1.85; H 2.82 1.05 -0.49; Si 0.76 -0.87 2.90; N 2.55 -1.87 0.51; Si 1.65 3.09 -0.20; Si -0.60 -2.67 -2.28; N 1.08 2.91 -1.79; N 0.72 3.38 1.28; H -1.50 2.35 2.45; H 1.75 0.87 -3.23; Si -1.10 -0.13 -3.79"}}, "barrier_to_diffusion_eV": {"r²SCAN+rVV10": 1.74, "rev-vdW-DF2": 1.73, "PBE0-D3(BJ)": 1.81, "r²SCAN": 1.76}, "the_step_across_that_top_in_r²SCAN+rVV10": {"gas's_move_Å": 5.4, "film's_largest_move_Å": 0.2, "smallest_ring_found_that_the_gas_passes_through": "Si₆N₆", "top_above_the_minima_on_its_two_sides,_at_the_relaxations'_settings_eV": [1.74, 1.62]}}, "cell 3": {"search": "The potential tried 71 windows and relaxed 9 hops among 16 sites, in 6,907 force calls. The path repeats after 11.1 Å. DFT was run at 1 of its 4 tops, and at 0 of rival paths. It found a dip beside the highest, and so searched on beyond that.", "highest_top": {"energy_above_the_free_gas_eV": {"r²SCAN+rVV10": 1.14, "rev-vdW-DF2": 1.28, "PBE0-D3(BJ)": 1.24, "r²SCAN": 1.27}, "r²SCAN+rVV10": {"it_is": "the highest of a few structures that were relaxed across the path, as no saddle converged near the proposed one", "zero-point_energy_above_the_free_gas's_eV": 0.04, "gas's_wavenumbers_per_cm": [250, 320], "nearest_contacts_Å": "Ne···H 2.12, Ne···H 2.28, Ne···N 2.33, Ne···H 2.36, Ne···N 2.44, Ne···H 2.45", "gas's_Bader_charge": -0.06, "from_its_centre_to_the_untouched_film's_nearest_atom_Å": 1.87, "film's_largest_move_Å": "H 0.41", "film's_strain_energy_eV": 0.36, "film's_bonds_changed": "none", "film's_atoms_within_4_Å_of_that_centre": "H -1.20 -0.14 1.74; H -1.28 1.77 0.66; N 1.87 0.75 1.19; H -0.07 -2.09 -1.09; N -0.34 -1.51 -1.89; H 2.12 -0.24 1.20; N -2.52 -0.18 -0.64; Si 1.06 -0.54 -2.41; N -1.60 2.18 -0.21; Si -2.51 -0.34 1.08; N 1.98 0.90 -1.81; Si 2.33 1.63 -0.24; Si -2.09 -1.19 -1.97; H -0.66 -1.58 2.74; Si -2.86 1.43 -1.13; H 1.27 -2.70 1.71; Si 1.51 1.49 2.71; N 0.45 2.72 2.13; N 2.37 -1.73 -2.33; N -2.87 -1.99 1.41; H -1.56 1.49 3.10; H -0.19 -3.67 0.91; N 0.25 0.33 -3.77; N 1.87 3.35 -0.17; N 1.82 -2.33 2.49; N -3.46 0.94 1.74"}}, "barrier_to_diffusion_eV": {"r²SCAN+rVV10": 1.13, "rev-vdW-DF2": 1.16, "PBE0-D3(BJ)": 1.15, "r²SCAN": 1.15}, "the_step_across_that_top_in_r²SCAN+rVV10": {"gas's_move_Å": 2.4, "film's_largest_move_Å": 0.3, "smallest_ring_found_that_the_gas_passes_through": "Si₈N₈", "top_above_the_minima_on_its_two_sides,_at_the_relaxations'_settings_eV": [0.02, 0.69]}}, "cell 4": {"search": "The potential tried 71 windows and relaxed 11 hops among 13 sites, in 6,939 force calls. The path repeats after 15.7 Å. DFT was run at 1 of its 7 tops, and at 0 of rival paths.", "highest_top": {"energy_above_the_free_gas_eV": {"r²SCAN+rVV10": 1.86, "rev-vdW-DF2": 2.02, "PBE0-D3(BJ)": 1.94, "r²SCAN": 1.99}, "r²SCAN+rVV10": {"it_is": "a converged saddle", "zero-point_energy_above_the_free_gas's_eV": 0.04, "gas's_wavenumbers_per_cm": [250, 400], "nearest_contacts_Å": "Ne···H 1.85, Ne···N 2.34, Ne···N 2.41, Ne···Si 2.55, Ne···Si 2.59, Ne···Si 2.64", "gas's_Bader_charge": -0.07, "from_its_centre_to_the_untouched_film's_nearest_atom_Å": 1.18, "film's_largest_move_Å": "H 0.75", "film's_strain_energy_eV": 0.69, "film's_bonds_changed": "none", "film's_atoms_within_4_Å_of_that_centre": "H 1.55 -0.31 0.97; N -2.32 0.32 0.06; N -0.58 -0.20 -2.33; Si 2.34 -1.01 -0.03; Si -1.79 0.59 1.77; Si -1.94 0.66 -1.67; N -0.30 1.53 2.13; H -0.69 -1.22 -2.32; H 1.43 2.06 -1.06; Si 1.07 0.29 -2.64; N 2.28 -0.76 -1.78; N -1.48 -0.94 2.48; N 1.21 1.94 -2.05; H -0.91 3.05 -0.44; N -1.56 2.36 -1.81; N 2.11 -2.66 0.32; Si 1.08 1.06 3.24; N -0.25 3.61 0.12; Si -0.40 3.26 1.77; Si -3.74 -0.66 0.07; Si -0.23 -1.72 3.38; N 0.53 -3.00 2.45; N 3.87 -0.46 0.52; N 2.77 1.06 2.59; Si -0.06 3.04 -2.54"}}, "barrier_to_diffusion_eV": {"r²SCAN+rVV10": 2.02, "rev-vdW-DF2": 2.14, "PBE0-D3(BJ)": 2.04, "r²SCAN": 2.05}, "the_step_across_that_top_in_r²SCAN+rVV10": {"gas's_move_Å": 5.1, "film's_largest_move_Å": 0.4, "smallest_ring_found_that_the_gas_passes_through": "Si₆N₆", "top_above_the_minima_on_its_two_sides,_at_the_relaxations'_settings_eV": [1.22, 1.91]}}, "cell 5": {"search": "The potential tried 71 windows and relaxed 11 hops among 27 sites, in 6,014 force calls. The path repeats after 11.3 Å. DFT was run at 1 of its 5 tops, and at 0 of rival paths.", "highest_top": {"energy_above_the_free_gas_eV": {"r²SCAN+rVV10": 0.48, "rev-vdW-DF2": 0.67, "PBE0-D3(BJ)": 0.54, "r²SCAN": 0.58}, "r²SCAN+rVV10": {"it_is": "a converged saddle", "zero-point_energy_above_the_free_gas's_eV": 0.03, "gas's_wavenumbers_per_cm": [160, 290], "nearest_contacts_Å": "Ne···H 2.04, Ne···H 2.04, Ne···H 2.18, Ne···H 2.29, Ne···N 2.52, Ne···H 2.69", "gas's_Bader_charge": -0.04, "from_its_centre_to_the_untouched_film's_nearest_atom_Å": 1.67, "film's_largest_move_Å": "H 0.42", "film's_strain_energy_eV": 0.16, "film's_bonds_changed": "none", "film's_atoms_within_4_Å_of_that_centre": "H 1.48 -1.38 -0.27; H -1.85 0.87 0.06; H 1.30 1.61 0.69; H -1.01 -1.49 -1.42; N 1.96 -1.45 0.63; H 0.44 2.51 -0.87; N -0.26 -1.88 -1.99; N 2.12 1.34 1.24; N -0.16 2.82 -0.10; Si -1.71 2.24 -0.44; Si 2.97 -0.10 0.89; H 1.40 1.55 -2.78; H 2.59 2.07 -1.12; N -1.99 2.15 -2.18; H -2.83 -2.31 0.65; Si 0.19 -3.51 -1.44; Si 1.93 -3.09 1.16; H -3.30 0.59 1.88; Si -0.24 -1.23 -3.68; H 0.32 2.81 2.67"}}, "barrier_to_diffusion_eV": {"r²SCAN+rVV10": 0.62, "rev-vdW-DF2": 0.79, "PBE0-D3(BJ)": 0.64, "r²SCAN": 0.64}, "the_step_across_that_top_in_r²SCAN+rVV10": {"gas's_move_Å": 4.5, "film's_largest_move_Å": 0.2, "smallest_ring_found_that_the_gas_passes_through": "Si₉N₉", "top_above_the_minima_on_its_two_sides,_at_the_relaxations'_settings_eV": [0.63, 0.36]}}}, "notes_on_the_results": {"doubts": ["In r²SCAN+rVV10 the gas stops in a dip beside cell 3's highest top, and the top beyond that dip wasn't found, so the value is only a lower bound for that path."]}, "run_times": ["r²SCAN+rVV10 relaxation and vibrations of the free gas, in VASP (1 atoms): 50 s on 16 vCPUs (AMD EPYC).", "single points in r²SCAN+rVV10, then rev-vdW-DF2, then r²SCAN, then PBE0-D3(BJ), in VASP, 16 runs (1 to 133 atoms): 209 to 2,095 s each on 16 vCPUs (AMD EPYC, Intel Xeon).", "r²SCAN+rVV10 relaxation of the film alone, in VASP, 6 runs (132 atoms): 137 to 334 s each on 16 vCPUs (AMD EPYC, Intel Xeon).", "the search for sites and paths with the learned potential PET-MAD-S 1.6, 5 runs (133 atoms): 1,266 to 2,367 s each on 16 vCPUs (AMD EPYC).", "r²SCAN+rVV10 relaxation of the gas at a site, in VASP, 20 runs (133 atoms): 139 to 851 s each on 16 vCPUs (AMD EPYC, Intel Xeon).", "r²SCAN+rVV10 search for the saddle at a top, in VASP, 6 runs (133 atoms): 374 to 967 s each on 16 vCPUs (AMD EPYC, Intel Xeon).", "r²SCAN+rVV10 relaxations from both sides of the highest top, in VASP, 5 runs (133 atoms): 601 to 2,760 s each on 16 vCPUs (AMD EPYC, Intel Xeon).", "single points in r²SCAN+rVV10, in VASP, 10 runs (132 atoms): 198 to 383 s each on 16 vCPUs (AMD EPYC, Intel Xeon).", "r²SCAN+rVV10 vibrations of the gas in the held film, in VASP, 10 runs (133 atoms): 386 to 687 s each on 16 vCPUs (AMD EPYC, Intel Xeon)."]}